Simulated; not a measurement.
{"formula": "SrLaCuTeSe2", "space_group": "Cmcm", "property": "refractive index and optical absorption", "method": {"name": "r²SCAN+rVV10 by independent particles, moved to HSE06's gap, without excitons, local fields, phonons or spin–orbit coupling", "program": "dft", "known_error": "In our tests on 54 crystals with direct gaps over 1.2 eV, it missed the refractive index measured below the gap by 3% on average, while Abbe numbers were about a quarter too high, and absorption near the edge was often only half the measured."}, "notes": ["If p, d or f levels of Te form a band edge, spin–orbit coupling mixes them, which can brighten a weak or forbidden transition, though not one that parity forbids, and can shrink the spread between polarisations. r²SCAN+rVV10 misplaces the f levels of La, so the transitions from or to them are unreliable.", "The onsets share the error of HSE06's gap. In our tests on 80 compounds of Cu or Ag, HSE06 missed the measured gap by 0.35 eV on average, and was usually too narrow.", "Coordinates of k are in the reciprocal axes of the conventional cell.", "The remaining notes are on the crystal's structure and ground state.", "r²SCAN+rVV10 puts Cu's and Ag's filled d levels too high, so such a compound's gap is typically 0.6 to 1.1 eV too narrow, and can close."], "caution": "Some of these results are doubtful; see the notes after them.", "structure": {"cell": {"a": 4.245, "b": 13.887, "c": 11.706}, "sites": [["Sr", "4c", 0, 0.2266, 0.25], ["La", "4a", 0, 0, 0], ["Cu", "4c", 0, 0.5255, 0.25], ["Te", "4c", 0, 0.9103, 0.25], ["Se", "8f", 0, 0.3655, 0.584]], "relaxed_in": "r²SCAN+rVV10", "starting_structure": "a calculated one from the Open Quantum Materials Database"}, "values": {"refractive_index_at_long_wavelengths": 2.59, "electronic_permittivity": 6.7, "refractive_index_at_589_nm": 2.86, "refractive_index_at_589_nm_by_polarisation": {"along a": 2.89, "along b": 2.79, "along c": 2.9}, "birefringence_at_long_wavelengths": 0.106, "birefringence_at_589_nm": 0.118, "abbe_number": null, "onset_of_direct_absorption_at_1_per_μm_eV": 2.38, "onset_above_band_gap_eV": 0.63, "onset_of_direct_absorption_at_10_per_μm_eV": 3.27, "direct_absorption_at_589_nm_per_μm": 0.1, "efficiency_of_an_ideal_solar_cell_0.5_μm_thick_by_direct_absorption_percent": 11.9}, "ground_state": {"method": "r²SCAN+rVV10", "program": "dft", "energy_above_hull_meV_per_atom": 55, "magnetic_order": "none"}, "notes_on_the_results": {"notes": ["Every transition is moved up by 0.46 eV, which makes the least direct gap 1.81 eV, as in HSE06. The band gap in HSE06 is 1.75 eV, and without phonons nothing is absorbed between the two.", "The transition across r²SCAN+rVV10's least direct gap, at the zone-boundary point k = (0, 1, 0), is weak: its Kane energy 2|p|²/m is 0.05 eV, as a mean over polarisations (0.15 along a, 0.00 along b and 0.00 along c). The first transition at that point whose mean Kane energy is 1 eV or more lies 1.44 eV higher.", "Direct absorption that is under 1 per μm, but can still matter in a thick piece, begins at the least direct gap of 1.81 eV.", "Some polarisation reaches 1 per μm at 2.36 eV, and each has done so by 2.59 eV. But they don't all reach it at once until 2.99 eV. By axis, it is first reached at 2.38 eV along a, 2.36 eV along b and 2.59 eV along c.", "Up to 9 eV, the mean ε₂, smoothed by 0.1 eV, has peaks of 11 at 3.7 eV, 9.0 at 5.9 eV and 8.2 at 6.9 eV.", "Light of 589 nm lies above the direct gap, so the index there is the real part of a complex one, which we haven't tested and which can change fast with the wavelength. The mean index rises by 0.2560 from 656 to 486 nm, for an Abbe number of 7.3, which doesn't count, since the crystal absorbs at or near those wavelengths.", "Sunlight (AM1.5G) offers 21.1 mA/cm² above the band gap of 1.75 eV, of which a film 500 nm thick on a mirror, with no reflection at its front, absorbs 9.0 by direct transitions. With only the radiative loss of a perfect absorber with that gap, a film's efficiency would be 11.9%.", "Spin–orbit coupling, which is left out, narrows the least direct gap by 0.10 eV, and may move the onsets by as much."]}, "run_times": {"this_property": ["HSE06 single point with band energies (12 atoms, 81 k-points, bands at 3 k-points): 64 s on 16 vCPUs (AMD EPYC).", "r²SCAN+rVV10 single point with independent-particle optics, 2 runs (12 atoms, 81 k-points): 52 s (1 k-point for the optics, 54 empty bands) and 15 min (96 empty bands, k·p interpolation between the k-points) on 4 vCPUs (AMD EPYC).", "Together these used 81 vCPU-minutes."]}}